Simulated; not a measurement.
{"formula": "SrGeO3", "space_group": "Pm-3m", "property": "the elastic constants, and the bulk, shear and Young's moduli", "method": {"name": "small strains, starting from the crystal as relaxed in r²SCAN+rVV10", "program": "our DFT code", "run_in": "r²SCAN+rVV10", "as_run": ["Our DFT code strained the relaxed crystal, in r²SCAN+rVV10."], "in_general": "The cell is strained slightly along each independent direction, its atoms are relaxed, and the elastic constants are read from the stresses, in the ground state's own method and magnetic order. The moduli are Hill's means for a dense polycrystal at 0 K. They say how a perfect crystal gives at first, and nothing of when it yields or breaks. Our DFT code, VASP or ABINIT gives the forces and stresses, and our own scripts fit the constants to them. Outside our DFT code they also relax the atoms, and they correct VASP's stress for its cutoff."}, "notes": ["Our DFT code strained the relaxed crystal, in r²SCAN+rVV10."], "structure": {"cell": {"a": 3.793}, "sites": [["Sr", "1a", 0, 0, 0], ["Ge", "1b", 0.5, 0.5, 0.5], ["O", "3c", 0, 0.5, 0.5]], "relaxed_in": "r²SCAN+rVV10", "starting_structure": "a measured one from the Crystallography Open Database"}, "values": {"bulk_modulus_in_GPa": 199, "shear_modulus_in_GPa": 140, "Young's_modulus_in_GPa": 340}, "notes_on_the_results": {"notes": ["Elastic constants in GPa (atoms relaxed under strains of about 1%): C₁₁ = 343, C₁₂ = 126, C₄₄ = 166.", "A polycrystal, by Hill's mean: bulk modulus 199 GPa, shear modulus 140 GPa, Young's modulus 340 GPa, Poisson's ratio 0.21."]}, "run_times": {"this_calculation": ["Our DFT code, r²SCAN+rVV10 relaxation in a fixed cell for the elastic constants, 2 runs (5 atoms, 500 k-points, 1 step): 7 s each on 4 vCPUs (AMD EPYC)."]}}